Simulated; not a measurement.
{"formula": "Y2MgRh5B2", "space_group": "P4/mbm", "property": "relaxed structure and formation energy", "method": {"name": "r²SCAN", "program": "dft", "known_error": "On alloys and other crystals with few anions or none in our tests, it missed measured formation enthalpies by 0.05 eV per atom and volumes by 1.5% on average. Its competing phases and elements may have used any of our builds. Put on one zero, their energies agreed within 0.13 meV per atom in nine of ten, but about one magnetic run in fifty ended in another state."}, "notes": ["A learned potential took the relaxation's first steps, and DFT finished it. No distortion of lower symmetry was looked for, except any that an order of spins or orbitals brings, so the crystal may be unstable against one.", "The hull is built from a list of measured and predicted phases of these elements, in the same method. Most of those were relaxed by a learned potential and then loosely by DFT, which in a few left the potential's cell as it was.", "In our tests the cohesive energies of 22 transition metals missed by 0.4 eV per atom on average, and a compound carries its elements' errors in proportion.", "The states at the Fermi level are averaged over about 0.1 eV.", "A label such as Rh1 counts that element's sites, in the structure's order.", "The formation energy is relative to hcp Y (ferromagnetic in r²SCAN, unlike the real metal; the moments lower that metal by about 40 meV per Y atom), hcp Mg, fcc Rh and α-rhombohedral B.", "Our list of phases has no other structure of this formula, so none was compared."], "structure": {"cell": {"a": 9.601, "c": 3.154}, "sites": [["Y", "4g", 0.1762, 0.6762, 0], ["Mg", "2a", 0, 0, 0], ["Rh", "2c", 0, 0.5, 0.5], ["Rh", "8j", 0.07, 0.2252, 0.5], ["B", "4g", 0.3773, 0.8773, 0]], "relaxed_in": "r²SCAN", "before_relaxation": {"source": "a calculated one from the Alexandria database", "space_group": "P4/mbm", "cell": {"a": 9.654, "c": 3.188}, "sites": [["Y", "4g", 0.1761, 0.6761, 0], ["Mg", "2a", 0, 0, 0], ["Rh", "2c", 0, 0.5, 0.5], ["Rh", "8j", 0.07, 0.2246, 0.5], ["B", "4g", 0.3772, 0.8772, 0]]}}, "values": {"formation_energy_eV_per_atom": -0.804, "energy_above_hull_meV_per_atom": 0, "cohesive_energy_eV_per_atom": 5.76, "band_gap_eV": 0.0, "states_at_fermi_level_per_eV_per_atom": 0.38, "unenhanced_sommerfeld_coefficient_mJ_per_K2_per_mol_of_atoms": 0.89, "density_g_per_cm3": 8.43, "volume_Å3_per_atom": 14.54, "magnetic_order": "none", "dimensions_of_bonding": 3, "is_polar": false, "nearest_neighbours_Å": {"Rh–B": 2.21, "Y–B": 2.73, "Mg–Rh": 2.76}, "neighbours": {"Y": "3 B (1 at 2.73 and 2 at 2.91 Å), 10 Rh (2 at 2.87, 4 at 2.94 and 4 at 3.00 Å) and 2 Y at 3.15 Å", "Mg": "8 Rh at 2.76 Å and 2 Mg at 3.15 Å", "Rh1": "4 B at 2.29 Å, 4 Rh at 2.72 Å and 4 Y at 2.87 Å", "Rh2": "2 B at 2.21 Å (91° apart), 2 Rh at 2.72 and 2.78 Å, 2 Mg at 2.76 Å and 4 Y (2 at 2.94 and 2 at 3.00 Å)", "B": "6 Rh (4 at 2.21 and 2 at 2.29 Å) and 3 Y (1 at 2.73 and 2 at 2.91 Å)"}, "shortest_distances_of_other_pairs_Å": {"Y–Mg": 3.54}, "lowest_mixture_of_other_formulas": [{"formula": "YRh3B", "space_group": "Pm-3m", "share_of_atoms": 0.609, "formation_energy_eV_per_atom": -0.828, "structure_is_from": "the Materials Project"}, {"formula": "YRhB2", "space_group": "Pnma", "share_of_atoms": 0.157, "formation_energy_eV_per_atom": -0.776, "structure_is_from": "our own calculations"}, {"formula": "Mg2Rh", "space_group": "I4/mmm", "share_of_atoms": 0.13, "formation_energy_eV_per_atom": -0.429, "structure_is_from": "the Materials Project"}, {"formula": "Y3MgRh4", "space_group": "R-3m", "share_of_atoms": 0.104, "formation_energy_eV_per_atom": -0.796, "structure_is_from": "Alexandria"}], "energy_above_that_mixture_meV_per_atom": -40}, "notes_on_the_results": {"notes": ["The relaxed crystal is itself among the listed phases, one from Alexandria.", "No lower state came from starting with parallel or opposed spins."]}, "run_times": {"relaxation_and_ground_state": ["The learned potential PET-MAD, first guess at the structure, which DFT may not use (20 atoms): 9 s on 4 vCPUs (AMD EPYC).", "r²SCAN single point, 6 runs (20 atoms): from 22 s (112 k-points, light settings) to 53 s (108 k-points, spin-polarised, light settings) on 4 vCPUs (Intel Xeon), summing to 3.8 min.", "r²SCAN single point, 5 runs: from 9 s (20 atoms, 324 k-points) to 75 s (40 atoms, 56 k-points, spin-polarised, light settings) on 16 vCPUs, summing to 3.0 min.", "r²SCAN relaxation (20 atoms, 126 k-points, 5 steps): 35 s on 16 vCPUs (Intel Xeon).", "r²SCAN single point with band energies (20 atoms, 144 k-points, bands at 108 k-points): 33 s on 16 vCPUs (Intel Xeon).", "Together these used 81 vCPU-minutes."]}}